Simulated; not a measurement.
{"formula": "Hg(NH2)Cl", "space_group": "Pmma", "property": "Bader charges", "method": {"name": "r²SCAN+rVV10, with Bader's analysis of the density", "program": "our DFT code", "known_error": "In our tests on over 100 crystals, our DFT code's and VASP's mean charges of an element differed by 0.01 e in the median, and by about 0.3 e at most, in perchlorates, where our DFT code's match a calculation with all the electrons."}, "notes": ["A Bader charge is not an oxidation state: in a salt it's usually smaller, and in an alloy it also counts how the atoms share the space.", "Our own script averages the atoms' charges, and gives any maximum of the density on a bond between two like atoms of a non-metal or metalloid to those atoms.", "The values leave out spin–orbit coupling.", "The remaining notes are on the crystal's structure and ground state.", "The gap in r²SCAN+rVV10 is typically 20 to 30% too narrow, by our tests."], "values": {"mean_charges_e": {"Hg": 0.91, "N": -1.1, "H": 0.45, "Cl": -0.71}, "mean_basin_volumes_Å3": {"Hg": 22.9, "N": 14.3, "H": 3.2, "Cl": 31.0}}, "structure": {"cell": {"a": 6.742, "b": 4.363, "c": 5.079}, "sites": [["Hg", "2a", 0, 0, 0], ["N", "2e", 0.25, 0, 0.2395], ["H", "4k", 0.25, 0.1875, 0.3613], ["Cl", "2f", 0.25, 0.5, 0.7226]], "relaxed_in": "r²SCAN+rVV10", "starting_structure": "a calculated one from the Materials Project"}, "ground_state": {"method": "r²SCAN+rVV10", "program": "our DFT code", "energy_above_hull_meV_per_atom": 124, "magnetic_order": "none"}, "run_times": {"this_property": ["Our DFT code, r²SCAN+rVV10 single point with Bader charges (10 atoms, 240 k-points): 13 s on 4 vCPUs (AMD EPYC)."]}}